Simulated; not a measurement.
{"material": "β-AlIn₀.₂₅Ga₀.₇₅O₃/β-Al₀.₅Ga₁.₅O₃ on β-Ga₂O₃(−201)", "family": "junctions of β-Ga₂O₃'s alloys", "design": {"substrate": "beta-Ga2O3", "face": "-201", "first": "beta-AlIn0.25Ga0.75O3", "second": "beta-Al0.5Ga1.5O3"}, "junction": "β-AlIn₀.₂₅Ga₀.₇₅O₃/β-Al₀.₅Ga₁.₅O₃ on β-Ga₂O₃(−201)", "structure": "β-gallia", "substrate": "β-Ga₂O₃", "face": "(−201)", "method": {"program": "dft", "version": "0.2.0 for most permittivities and relaxations of superlattices", "settings": "PAW at 520 eV. Each layer is relaxed in r²SCAN as a strained bulk crystal. Its band edges are those of a dielectric-dependent hybrid, which is PBE0 with its share of exact exchange set once to the inverse of the layer's electronic permittivity in r²SCAN. r²SCAN adds the shifts from a finer k-mesh and from spin–orbit coupling. The potentials at the atoms of an r²SCAN superlattice line up the two layers, whose middles are held while the interfaces relax, and the barriers are the mean of its two interfaces'."}, "check_against_measurements": {"summary": "The barrier for electrons was compared with 10 measured junctions of β-(Al,Ga)₂O₃ on β-Ga₂O₃ (Bhuiyan et al., 2020, 2021 and 2023; Wakabayashi et al., 2018), each a valence offset from photoemission plus measured gaps, with up to 52% Al, which was rounded to eighths. Its mean error was 0.07 eV in a value and 0.12 eV in a change between two junctions, but nine of the ten come from one laboratory and are uncertain by 0.15 to 0.2 eV, and four are on (100), which isn't offered here since its calculated value depends by up to 0.2 eV on where the alloy's cell is cut. The barrier for holes, on which the type of alignment rests, failed its check, and the face's effect, alloys with In or more Al, other substrates and the gaps are unchecked.", "properties": {"barrier for electrons": {"bar": "met", "least_change_taken_as_resolved": "0.2 eV"}}, "failed": {"barrier for holes": "an error in a change of 0.133 eV, against a bar of 0.06 and 0.125 for predicting no change"}}, "warnings": "An alloy is one small ordered cell, the interfaces are undoped, and the atoms don't vibrate. Whether a layer could be grown, or would relax its strain, separate or take another structure, is untested.", "definitions": "The barrier for electrons is the second layer's conduction edge less the first's, and that for holes is the first's valence edge less the second's. Of the four methods, the last is the result, and the only one that the check against measurements speaks of. The substrate only sets the lattice in the plane. Strain is positive under tension, against a lattice that in an alloy is interpolated linearly between calculated ones.", "barriers_from_the_first_layer_into_the_second_eV": {"r²SCAN": {"electrons": -0.307, "holes": 0.098}, "HSE06": {"electrons": -0.264, "holes": 0.078}, "dielectric-dependent hybrid": {"electrons": -0.313, "holes": -0.025}, "that hybrid with spin–orbit coupling": {"electrons": -0.313, "holes": -0.024}}, "calculated_alignment": "between straddling and staggered, as one barrier is under 0.1 eV", "layers": [{"material": "β-AlIn₀.₂₅Ga₀.₇₅O₃", "is_an_ordered_model_of_an_alloy": true, "strains_along_the_cell_vectors_in_the_plane_percent": [0.11, 0.6], "principal_strains_in_the_plane_percent": [0.11, 0.6], "strain_along_the_growth_percent": -0.18, "mean_bonds_A": {"In–O": 2.132, "Al–O": 1.955, "Al–O in tetrahedra": 1.797, "Ga–O in tetrahedra": 1.841}, "electronic_permittivity_r2scan": 3.4, "share_of_exact_exchange": 0.294, "orbitals_of_the_edges_r2scan": {"valence": {"O 2p": 0.98, "Al 3p": 0.007}, "conduction": {"O 2s": 0.286, "O 2p": 0.09, "In 5s": 0.165, "Al 3s": 0.14, "Al 3p": 0.008, "Ga 4s": 0.296, "Ga 4p": 0.011}}, "gap_eV": {"r²SCAN": 3.452, "HSE06": 4.558, "dielectric-dependent hybrid": 5.746, "that hybrid with spin–orbit coupling": 5.746}, "structure_before_relaxing_A": {"symbols": ["O", "O", "O", "O", "O", "O", "O", "O", "O", "O", "O", "O", "In", "Al", "Al", "Al", "Al", "Ga", "Ga", "Ga"], "cell": [[14.736743, 0.0, 0.0], [0.0, 3.039, 0.0], [3.399113, 0.0, 4.64372]], "positions": [[3.287064, 0.0, 1.007687], [10.655436, 1.5195, 1.007687], [13.052986, 0.0, 1.021618], [5.684614, 1.5195, 1.021618], [8.21019, 0.0, 1.230586], [15.578561, 1.5195, 1.230586], [9.925667, 0.0, 3.413134], [2.557295, 1.5195, 3.413134], [5.082871, 0.0, 3.622101], [12.451243, 1.5195, 3.622101], [14.848792, 0.0, 3.636033], [7.480421, 1.5195, 3.636033], [5.030887, 0.0, 0.027862], [12.399259, 1.5195, 0.027862], [13.104969, 0.0, 4.615858], [5.736597, 1.5195, 4.615858], [14.719095, 0.0, 1.787832], [7.350723, 1.5195, 1.787832], [3.416761, 0.0, 2.855888], [10.785133, 1.5195, 2.855888]]}, "structure_after_relaxing_A": {"symbols": ["O", "O", "O", "O", "O", "O", "O", "O", "O", "O", "O", "O", "In", "Al", "Al", "Al", "Al", "Ga", "Ga", "Ga"], "cell": [[14.736743, 0.0, 0.0], [0.0, 3.039, 0.0], [3.457972, 0.0, 4.645334]], "positions": [[3.086415, -0.0, 1.039402], [10.767734, 1.5195, 0.932976], [13.088442, -0.0, 0.976015], [5.774013, 1.5195, 1.174379], [8.386043, 0.0, 1.196923], [15.463476, 1.5195, 1.257423], [10.16043, 0.0, 3.339848], [2.503892, 1.5195, 3.447463], [4.974859, -0.0, 3.753018], [12.619109, 1.5195, 3.677327], [14.897972, -0.0, 3.597919], [7.332486, 1.5195, 3.600368], [5.01572, -0.0, -0.014876], [12.409303, 1.5195, -0.00709], [13.279413, 0.0, 4.608712], [5.621607, 1.5195, 4.675388], [14.690687, -0.0, 1.784245], [7.488544, 1.5195, 1.744209], [3.359591, -0.0, 2.887664], [11.027418, 1.5195, 2.782024]]}}, {"material": "β-Al₀.₅Ga₁.₅O₃", "is_an_ordered_model_of_an_alloy": true, "strains_along_the_cell_vectors_in_the_plane_percent": [0.95, 1.06], "principal_strains_in_the_plane_percent": [0.95, 1.06], "strain_along_the_growth_percent": -0.75, "mean_bonds_A": {"Al–O": 1.952, "Ga–O": 2.0, "Ga–O in tetrahedra": 1.849}, "electronic_permittivity_r2scan": 3.57, "share_of_exact_exchange": 0.28, "orbitals_of_the_edges_r2scan": {"valence": {"O 2p": 0.984, "Ga 3d": 0.01}, "conduction": {"O 2s": 0.305, "O 2p": 0.045, "Al 3s": 0.078, "Ga 4s": 0.562, "Ga 4p": 0.009}}, "gap_eV": {"r²SCAN": 3.244, "HSE06": 4.371, "dielectric-dependent hybrid": 5.409, "that hybrid with spin–orbit coupling": 5.409}, "structure_before_relaxing_A": {"symbols": ["O", "O", "O", "O", "O", "O", "O", "O", "O", "O", "O", "O", "Al", "Ga", "Al", "Ga", "Ga", "Ga", "Ga", "Ga"], "cell": [[14.736743, 0.0, 0.0], [0.0, 3.039, 0.0], [3.377972, 0.0, 4.624077]], "positions": [[3.282477, 0.0, 1.003425], [10.650848, 1.5195, 1.003425], [13.048335, 0.0, 1.017297], [5.679963, 1.5195, 1.017297], [8.204587, 0.0, 1.22538], [15.572959, 1.5195, 1.22538], [9.910128, 0.0, 3.398696], [2.541756, 1.5195, 3.398696], [5.066381, 0.0, 3.60678], [12.434753, 1.5195, 3.60678], [14.832239, 0.0, 3.620652], [7.463867, 1.5195, 3.620652], [5.030761, 0.0, 0.027744], [12.399132, 1.5195, 0.027744], [13.083955, 0.0, 4.596332], [5.715583, 1.5195, 4.596332], [14.710956, 0.0, 1.78027], [7.342584, 1.5195, 1.78027], [3.40376, 0.0, 2.843807], [10.772131, 1.5195, 2.843807]]}, "structure_after_relaxing_A": {"symbols": ["O", "O", "O", "O", "O", "O", "O", "O", "O", "O", "O", "O", "Al", "Ga", "Al", "Ga", "Ga", "Ga", "Ga", "Ga"], "cell": [[14.736743, 0.0, 0.0], [0.0, 3.039, 0.0], [3.438344, 0.0, 4.616815]], "positions": [[3.378862, -0.0, 0.982559], [10.616387, 1.5195, 1.002012], [13.048662, 0.0, 1.018522], [5.714154, 1.5195, 0.951101], [8.254055, -0.0, 1.183468], [15.601822, 1.5195, 1.215454], [9.921033, 0.0, 3.433347], [2.573265, 1.5195, 3.401361], [5.126425, -0.0, 3.598293], [12.460933, 1.5195, 3.665714], [14.796225, 0.0, 3.634257], [7.5587, 1.5195, 3.614803], [5.054068, 0.0, 0.006472], [12.36268, 1.5195, 0.022532], [13.121019, -0.0, 4.610343], [5.812408, 1.5195, 4.594283], [14.721225, 0.0, 1.770674], [7.374949, 1.5195, 1.746745], [3.453862, -0.0, 2.846142], [10.800138, 1.5195, 2.87007]]}}], "superlattice": {"thicknesses_A": {"β-Al₀.₅Ga₁.₅O₃": 13.9, "β-AlIn₀.₂₅Ga₀.₇₅O₃": 13.9}, "atoms_held": [1, 4, 7, 10, 13, 16, 19, 22, 25, 28, 31, 34, 37, 40, 43, 46, 49, 52, 55, 58, 61, 64, 67, 70, 73, 76, 79, 82, 85, 88, 91, 94, 97, 100, 103, 106, 109, 112, 115, 118], "structure_before_relaxing_A": {"symbols": ["O", "O", "O", "O", "O", "O", "O", "O", "O", "O", "O", "O", "O", "O", "O", "O", "O", "O", "O", "O", "O", "O", "O", "O", "O", "O", "O", "O", "O", "O", "O", "O", "O", "O", "O", "O", "Al", "Al", "Al", "Ga", "Ga", "Ga", "Al", "Al", "Al", "Ga", "Ga", "Ga", "Ga", "Ga", "Ga", "Ga", "Ga", "Ga", "Ga", "Ga", "Ga", "Ga", "Ga", "Ga", "O", "O", "O", "O", "O", "O", "O", "O", "O", "O", "O", "O", "O", "O", "O", "O", "O", "O", "O", "O", "O", "O", "O", "O", "O", "O", "O", "O", "O", "O", "O", "O", "O", "O", "O", "O", "In", "In", "In", "Al", "Al", "Al", "Al", "Al", "Al", "Al", "Al", "Al", "Al", "Al", "Al", "Ga", "Ga", "Ga", "Ga", "Ga", "Ga", "Ga", "Ga", "Ga"], "cell": [[14.736743, 0.0, 0.0], [0.0, 3.039, 0.0], [5.952205, 0.0, 27.786447]], "positions": [[3.378862, 0.0, 0.982559], [6.817206, 0.0, 5.599374], [10.25555, 0.0, 10.216189], [10.616387, 1.5195, 1.002012], [14.054731, 1.5195, 5.618827], [2.756332, 1.5195, 10.235642], [13.048662, 0.0, 1.018522], [1.750263, 0.0, 5.635337], [5.188607, 0.0, 10.252152], [5.714154, 1.5195, 0.951101], [9.152498, 1.5195, 5.567916], [12.590842, 1.5195, 10.184731], [8.254055, 0.0, 1.183468], [11.692399, 0.0, 5.800283], [15.130743, 0.0, 10.417098], [0.865079, 1.5195, 1.215454], [4.303423, 1.5195, 5.832269], [7.741767, 1.5195, 10.449084], [9.921033, 0.0, 3.433347], [13.359377, 0.0, 8.050162], [16.797721, 0.0, 12.666977], [2.573265, 1.5195, 3.401361], [6.011609, 1.5195, 8.018176], [9.449953, 1.5195, 12.634991], [5.126425, 0.0, 3.598293], [8.564769, 0.0, 8.215108], [12.003113, 0.0, 12.831923], [12.460933, 1.5195, 3.665714], [15.899277, 1.5195, 8.282529], [4.600878, 1.5195, 12.899344], [14.796225, 0.0, 3.634257], [3.497826, 0.0, 8.251072], [6.93617, 0.0, 12.867887], [7.5587, 1.5195, 3.614803], [10.997044, 1.5195, 8.231618], [14.435388, 1.5195, 12.848433], [5.054068, 0.0, 0.006472], [8.492412, 0.0, 4.623287], [11.930756, 0.0, 9.240102], [12.36268, 1.5195, 0.022532], [1.064281, 1.5195, 4.639347], [4.502625, 1.5195, 9.256162], [13.121019, 0.0, 4.610343], [16.559363, 0.0, 9.227158], [5.260964, 0.0, 13.843973], [5.812408, 1.5195, 4.594283], [9.250752, 1.5195, 9.211098], [12.689096, 1.5195, 13.827913], [14.721225, 0.0, 1.770674], [3.422826, 0.0, 6.387489], [6.86117, 0.0, 11.004304], [7.374949, 1.5195, 1.746745], [10.813293, 1.5195, 6.36356], [14.251637, 1.5195, 10.980375], [3.453862, 0.0, 2.846142], [6.892206, 0.0, 7.462957], [10.33055, 0.0, 12.079772], [10.800138, 1.5195, 2.87007], [14.238482, 1.5195, 7.486885], [2.940083, 1.5195, 12.1037], [13.401447, 0.0, 14.889847], [16.859419, 0.0, 19.535181], [5.580648, 0.0, 24.180515], [6.346023, 1.5195, 14.783421], [9.803995, 1.5195, 19.428755], [13.261967, 1.5195, 24.074089], [8.666731, 0.0, 14.82646], [12.124703, 0.0, 19.471794], [15.582675, 0.0, 24.117128], [16.089045, 1.5195, 15.024824], [4.810274, 1.5195, 19.670158], [8.268246, 1.5195, 24.315492], [3.964332, 0.0, 15.047368], [7.422304, 0.0, 19.692702], [10.880276, 0.0, 24.338036], [11.041765, 1.5195, 15.107868], [14.499737, 1.5195, 19.753202], [17.957709, 1.5195, 24.398536], [5.738719, 0.0, 17.190293], [9.196691, 0.0, 21.835627], [12.654663, 0.0, 26.480961], [12.818924, 1.5195, 17.297908], [16.276896, 1.5195, 21.943242], [19.734868, 1.5195, 26.588576], [15.289891, 0.0, 17.603463], [18.747863, 0.0, 22.248797], [7.469092, 0.0, 26.894131], [8.197398, 1.5195, 17.527772], [11.65537, 1.5195, 22.173106], [15.113342, 1.5195, 26.81844], [10.476261, 0.0, 17.448364], [13.934233, 0.0, 22.093698], [17.392205, 0.0, 26.739032], [17.647518, 1.5195, 17.450813], [6.368747, 1.5195, 22.096147], [9.826719, 1.5195, 26.741481], [15.330752, 0.0, 13.835569], [4.051981, 0.0, 18.480903], [7.509953, 0.0, 23.126237], [7.987592, 1.5195, 13.843355], [11.445564, 1.5195, 18.488689], [14.903536, 1.5195, 23.134023], [8.857702, 0.0, 18.459157], [12.315674, 0.0, 23.104491], [15.773646, 0.0, 27.749825], [15.936639, 1.5195, 18.525833], [19.394611, 1.5195, 23.171167], [2.163635, 1.5195, 0.030054], [10.268976, 0.0, 15.63469], [13.726948, 0.0, 20.280024], [17.18492, 0.0, 24.925358], [17.803576, 1.5195, 15.594654], [6.524805, 1.5195, 20.239988], [9.982777, 1.5195, 24.885322], [13.674623, 0.0, 16.738109], [17.132595, 0.0, 21.383443], [5.853824, 0.0, 26.028777], [6.605707, 1.5195, 16.632469], [10.063679, 1.5195, 21.277803], [13.521651, 1.5195, 25.923137]]}, "structure_after_relaxing_A": {"symbols": ["O", "O", "O", "O", "O", "O", "O", "O", "O", "O", "O", "O", "O", "O", "O", "O", "O", "O", "O", "O", "O", "O", "O", "O", "O", "O", "O", "O", "O", "O", "O", "O", "O", "O", "O", "O", "Al", "Al", "Al", "Ga", "Ga", "Ga", "Al", "Al", "Al", "Ga", "Ga", "Ga", "Ga", "Ga", "Ga", "Ga", "Ga", "Ga", "Ga", "Ga", "Ga", "Ga", "Ga", "Ga", "O", "O", "O", "O", "O", "O", "O", "O", "O", "O", "O", "O", "O", "O", "O", "O", "O", "O", "O", "O", "O", "O", "O", "O", "O", "O", "O", "O", "O", "O", "O", "O", "O", "O", "O", "O", "In", "In", "In", "Al", "Al", "Al", "Al", "Al", "Al", "Al", "Al", "Al", "Al", "Al", "Al", "Ga", "Ga", "Ga", "Ga", "Ga", "Ga", "Ga", "Ga", "Ga"], "cell": [[14.736743, 0.0, 0.0], [0.0, 3.039, 0.0], [5.952205, 0.0, 27.786447]], "positions": [[3.325436, 0.0, 0.94951], [6.817206, 0.0, 5.599374], [10.235498, 0.0, 10.216271], [10.61033, 1.5195, 0.97375], [14.054731, 1.5195, 5.618827], [2.774861, 1.5195, 10.193683], [13.04157, 0.0, 0.997146], [1.750263, 0.0, 5.635337], [5.177041, 0.0, 10.280509], [5.702724, 1.5195, 0.947565], [9.152498, 1.5195, 5.567916], [12.558521, 1.5195, 10.158268], [8.248133, 0.0, 1.163154], [11.692399, 0.0, 5.800283], [15.140623, 0.0, 10.436567], [0.906942, 1.5195, 1.188628], [4.303423, 1.5195, 5.832269], [7.723958, 1.5195, 10.430592], [9.917066, 0.0, 3.419782], [13.359377, 0.0, 8.050162], [17.054599, 0.0, 12.584367], [2.57547, 1.5195, 3.403308], [6.011609, 1.5195, 8.018176], [9.374744, 1.5195, 12.637864], [5.112006, 0.0, 3.58601], [8.564769, 0.0, 8.215108], [11.865554, 0.0, 12.894164], [12.449603, 1.5195, 3.6634], [15.899277, 1.5195, 8.282529], [4.767779, 1.5195, 12.905977], [14.794067, 0.0, 3.613447], [3.497826, 0.0, 8.251072], [7.062922, 0.0, 12.88716], [7.553544, 1.5195, 3.608166], [10.997044, 1.5195, 8.231618], [14.220617, 1.5195, 12.772093], [5.025603, 0.0, 0.012847], [8.492412, 0.0, 4.623287], [11.908438, 0.0, 9.220052], [12.341341, 1.5195, -0.014915], [1.064281, 1.5195, 4.639347], [4.509647, 1.5195, 9.229213], [13.119426, 0.0, 4.592575], [16.559363, 0.0, 9.227158], [5.406959, 0.0, 13.854023], [5.802443, 1.5195, 4.577601], [9.250752, 1.5195, 9.211098], [12.504197, 1.5195, 13.904942], [14.735992, 0.0, 1.730111], [3.422826, 0.0, 6.387489], [6.867474, 0.0, 11.029575], [7.373237, 1.5195, 1.734819], [10.813293, 1.5195, 6.36356], [14.212441, 1.5195, 10.918156], [3.436368, 0.0, 2.816314], [6.892206, 0.0, 7.462957], [10.243176, 0.0, 12.079319], [10.797129, 1.5195, 2.846754], [14.238482, 1.5195, 7.486885], [3.164049, 1.5195, 12.016883], [13.45358, 0.0, 14.922816], [16.859419, 0.0, 19.535181], [5.599538, 0.0, 24.18456], [6.356509, 1.5195, 14.816026], [9.803995, 1.5195, 19.428755], [13.243879, 1.5195, 24.119583], [8.676315, 0.0, 14.848851], [12.124703, 0.0, 19.471794], [15.589425, 0.0, 24.092936], [16.087784, 1.5195, 15.019906], [4.810274, 1.5195, 19.670158], [8.30309, 1.5195, 24.342806], [3.970384, 0.0, 15.072382], [7.422304, 0.0, 19.692702], [10.874603, 0.0, 24.315547], [11.003103, 1.5195, 15.147822], [14.499737, 1.5195, 19.753202], [17.967145, 1.5195, 24.411439], [5.747384, 0.0, 17.212398], [9.196691, 0.0, 21.835627], [12.409738, 0.0, 26.572168], [12.8193, 1.5195, 17.299326], [16.276896, 1.5195, 21.943242], [19.810435, 1.5195, 26.591368], [15.30445, 0.0, 17.615185], [18.747863, 0.0, 22.248797], [7.604401, 0.0, 26.841459], [8.213827, 1.5195, 17.528714], [11.65537, 1.5195, 22.173106], [14.95499, 1.5195, 26.815235], [10.482812, 0.0, 17.471903], [13.934233, 0.0, 22.093698], [17.269566, 0.0, 26.721976], [17.647849, 1.5195, 17.455841], [6.368747, 1.5195, 22.096147], [10.027959, 1.5195, 26.809672], [15.347378, 0.0, 13.812014], [4.051981, 0.0, 18.480903], [7.529805, 0.0, 23.145369], [8.011748, 1.5195, 13.880629], [11.445564, 1.5195, 18.488689], [14.901309, 1.5195, 23.157725], [8.861984, 0.0, 18.478608], [12.315674, 0.0, 23.104491], [15.631088, 0.0, 27.746038], [15.946513, 1.5195, 18.54016], [19.394611, 1.5195, 23.171167], [2.347558, 1.5195, -0.045749], [10.253389, 0.0, 15.678743], [13.726948, 0.0, 20.280024], [17.171495, 0.0, 24.905814], [17.795289, 1.5195, 15.60114], [6.524805, 1.5195, 20.239988], [10.025393, 1.5195, 24.93714], [13.691937, 0.0, 16.769145], [17.132595, 0.0, 21.383443], [5.940056, 0.0, 26.030086], [6.61011, 1.5195, 16.660178], [10.063679, 1.5195, 21.277803], [13.309991, 1.5195, 26.005616]]}}, "run_times": ["r²SCAN relaxation of a strained layer in the DFT code, 2 runs (20 atoms): 30 to 40 s each on 16 vCPUs (AMD EPYC, Intel Xeon).", "r²SCAN bands and permittivity of a strained layer in the DFT code, 2 runs (20 atoms): 39 to 51 s each on 16 vCPUs (AMD EPYC).", "r²SCAN, HSE06, dielectric-dependent hybrid and spin–orbit levels of a strained layer in the DFT code, 2 runs (20 atoms): 39 to 83 s each on 16 vCPUs (AMD EPYC).", "r²SCAN relaxation of the superlattice (120 atoms): 51 s on 16 vCPUs (AMD EPYC)."]}